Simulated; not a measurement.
{"formula": "Y4Sn2Sb", "space_group": "I-42d", "property": "Mössbauer parameters", "of": {"nucleus": "119Sn"}, "method": {"name": "r²SCAN", "program": "dft", "known_error": "In our tests its isomer shifts missed 27 measured ones by 0.12 mm/s on average, and its splittings were typically a quarter off, and too large for tin(II)."}, "notes": ["The parameters are for atoms at rest. Velocities are for the γ ray of 23.87 keV. The splitting has the sign of eQVzz, for the excited level's tabulated quadrupole moment Q of −132 mb (Stone, IAEA, INDC(NDS)-0833, 2021).", "The hyperfine field rests on the calculated magnetic order, leaves out its orbital and dipolar parts, and isn't given as a value. At Sb in Pd₂MnSb it was 15% too large (Phys. Rev. C 13, OSTI 7362589).", "The isomer shift is against CaSnO₃ or SnO₂, from the density at the nucleus by a straight line that is fitted to the measured shifts of 27 sites. How well it ranks similar crystals hasn't been tested.", "Spin–orbit coupling is left out, which can move the gradients at and beside Sn and Sb. In our tests it moved some heavy elements' by next to nothing, and Bi's in Bi₂Se₃ by over half.", "The gradients are those of the magnetic state, whose order, uneven filling of the orbitals or slight distortion can give a site a gradient or an asymmetry that the structure's symmetry forbids."], "caution": "The crystal's structure or ground state is in some doubt; see the notes after the results.", "structure": {"cell": {"a": 9.266, "c": 9.275}, "sites": [["Y", "16e", 0.0718, 0.1793, 0.305], ["Sn", "8d", 0.374, 0.25, 0.125], ["Sb", "4a", 0, 0, 0]], "relaxed_in": "r²SCAN", "starting_structure": "a calculated one from the Alexandria database"}, "values": {"sites": {"Sn": {"isomer_shift_mm_per_s": 1.81, "quadrupole_splitting_mm_per_s": -0.53, "Vzz_1e21_V_per_m2": 6.41, "asymmetry": 0.14, "Vzz_axis": "at right angles to c", "contact_hyperfine_field_T": null}}}, "ground_state": {"method": "r²SCAN", "program": "dft", "energy_above_hull_meV_per_atom": 39, "magnetic_order": "ferromagnetic"}, "notes_on_the_results": {"notes": ["At Sn the calculation gives a contact hyperfine field of −8.1 T, counted as positive along the crystal's net spin moment.", "By Löwdin's projections, Sn's valence shell holds 1.37 s and 3.35 p electrons, of which the p orbital along the axis of Vzz holds 1.10 electrons, and the two across it 1.13 each on average. These counts move charge from anions to cations, so they compare only between sites with like neighbours, and to about 0.03 electron. In our tests an imbalance of under 0.2 electron followed the gradient poorly. In a few test crystals an s electron was worth about +3.6 mm/s of shift, and a p electron −0.4.", "The remaining notes are on the crystal's structure and ground state.", "DFT often gives a metal weak moments that the real one lacks, so this one's may not be real."]}, "run_times": {"this_property": ["r²SCAN single point with electric field gradients, 2 runs (14 atoms, spin-polarised): 43 s (6×6×6 k-mesh) and 2.2 min (8×8×8 k-mesh) on 16 vCPUs.", "r²SCAN single point (14 atoms, 6×6×6 k-mesh, spin-polarised): 74 s on 16 vCPUs (Intel Xeon).", "Together these used 66 vCPU-minutes."]}}